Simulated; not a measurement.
{"formula": "GeO2", "space_group": "P4_12_12", "property": "orbital make-up of the electronic states", "method": {"name": "r²SCAN, with Löwdin's projections of the states", "program": "our DFT code", "known_error": "In our tests on 61 crystals, our DFT code and VASP agreed within 0.05 eV on a centre and 1 point on a share nine times in ten, but another choice of orbitals often changes a share by 10 to 60% of itself, and typically moves a centre by 0.1 eV, or by 0.3 for an early metal's d and 0.7 for a metal's p."}, "notes": ["Our DFT code projects the states on free atoms' orbitals, made orthogonal by Löwdin's method, and our own script averages over energy, so counts and shares are approximate.", "A shell's centre is the mean energy of the middle 80% of its filled states, over all its element's atoms, and its marks are the means around their 10% and 90% points. Its count includes its share of the bonds, so a formally empty shell has one too.", "What a shell has below the lowest energy that is counted, as in the 2s bands of N, O and F, is left out, so its count can be short.", "Energies are from the valence-band top, and states are counted down to −12 eV, or −17 for Ge 4s. A shell may have gaps between its marks, so its centre is a mean and needn't be a level. Weight in a distant band can pull a mark far out, and the centre too.", "The shares of the highest filled and the lowest empty state are means over any states that are degenerate with them. Those within 0.3 eV can differ, since a flatter band nearby can outweigh that state.", "The rest of the states lies in shells that aren't named, such as most elements' outer s, or in no orbital, as between the atoms.", "The remaining notes are on the crystal's structure and ground state.", "The gap in r²SCAN is typically 20 to 30% too narrow, by our tests."], "values": {"filled_shells": {"Ge 4s": {"electrons_per_atom": 0.5, "centre_eV": -7.19, "lower_mark_eV": -8.5, "upper_mark_eV": -4.4}, "Ge 4p": {"electrons_per_atom": 0.9, "centre_eV": -3.75, "lower_mark_eV": -6.0, "upper_mark_eV": -1.6}, "O 2p": {"electrons_per_atom": 5.0, "centre_eV": -1.95, "lower_mark_eV": -5.8, "upper_mark_eV": -0.4}}, "shares_within_0.3_eV_of_the_valence_band_top_percent": {"O 2p": 98, "Ge 4p": 1, "the rest": 1}, "shares_within_0.3_eV_of_the_conduction_band_bottom_percent": {"Ge 4s": 56, "O 2p": 19, "Ge 4p": 3, "the rest": 21}, "shares_of_the_highest_filled_state_percent": {"O 2p": 99, "the rest": 1}, "shares_of_the_lowest_empty_state_percent": {"Ge 4s": 59, "O 2p": 18, "the rest": 22}}, "structure": {"cell": {"a": 4.982, "c": 7.114}, "sites": [["Ge", "4a", 0.1744, 0.1744, 0], ["O", "8b", 0.1668, 0.7741, 0.4571]], "relaxed_in": "r²SCAN", "starting_structure": "a calculated one from the Materials Project"}, "ground_state": {"method": "r²SCAN", "program": "our DFT code", "energy_above_hull_meV_per_atom": 72, "magnetic_order": "none"}, "notes_on_the_results": {"notes": ["The remaining notes are on the crystal's structure and ground state.", "The crystal lies 72 meV per atom above another structure of this formula, one from the Materials Project in space group P4_2/mnm."]}, "run_times": {"this_property": ["Our DFT code, r²SCAN single point with density of states (12 atoms, 100 k-points, 968-point k-mesh for the density of states): 10 s on 16 vCPUs (AMD EPYC)."]}}